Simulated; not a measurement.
{"formula": "Ag4CuCl7", "space_group": "Cm", "property": "plasma frequency and Fermi velocity", "method": {"name": "r²SCAN+U+rVV10 (U = 3 eV on Cu)", "program": "The DFT code and BoltzTraP2 26.3.1", "known_error": "In our tests on 28 metals, its plasma frequencies missed the measured ones by 13% in the median and were mostly too high, most of all in the magnets Fe and FeSn, at 1.7 and 2.6 times the measured."}, "notes": ["BoltzTraP2 interpolated the bands from 663 irreducible k-points. The sums over the Fermi surface are at 300 K, without spin–orbit coupling. The plasma frequency is Drude's, unscreened. All electrons are taken to have one mean free path λ, which isn't calculated. Correlations that make electrons heavier are left out.", "These figures depend on the U, and this method can leave a real Mott insulator metallic.", "These are the figures of the magnetic order that is given, and can change much with that order.", "The remaining notes are on the crystal's structure and ground state.", "r²SCAN+U+rVV10 can choose the wrong magnetic order, or give one to a crystal that really has none."], "caution": "Some of these results are doubtful; see the notes after them.", "values": {"plasma_frequency_eV": 1.19, "rms_fermi_velocity_1e5_m_per_s": 1.36, "resistivity_times_mean_free_path_1e-16_ohm_m2": 55.4, "lowest_plasma_frequency_eV": 0.29, "highest_plasma_frequency_eV": 1.98, "resistivity_times_mean_free_path_along_best_axis_1e-16_ohm_m2": 22.2, "resistivity_times_mean_free_path_along_worst_axis_1e-16_ohm_m2": 451, "spin_polarisation_of_current_percent": 9}, "structure": {"cell": {"a": 12.349, "b": 3.663, "c": 13.715, "beta": 126.91}, "sites": [["Ag", "2a", 0, 0, 0], ["Ag", "2a", 0.0789, 0, 0.7808], ["Ag", "2a", 0.2091, 0, 0.5961], ["Ag", "2a", 0.7763, 0, 0.347], ["Cu", "2a", 0.4034, 0, 0.196], ["Cl", "2a", 0.0691, 0, 0.2513], ["Cl", "2a", 0.3372, 0, 0.0018], ["Cl", "2a", 0.464, 0, 0.3887], ["Cl", "2a", 0.4782, 0, 0.838], ["Cl", "2a", 0.6566, 0, 0.6997], ["Cl", "2a", 0.7254, 0, 0.1374], ["Cl", "2a", 0.8195, 0, 0.5488]], "relaxed_in": "r²SCAN+U+rVV10 (U = 3 eV on Cu)", "starting_structure": "a calculated one from the Alexandria database"}, "ground_state": {"method": "r²SCAN+U+rVV10", "program": "dft", "energy_above_hull_meV_per_atom": 31, "magnetic_order": "ferromagnetic", "kind_of_order_is_decided_in_this_method": false}, "notes_on_the_results": {"notes": ["The plasma frequency is 1.98 eV along b, 0.51 at 16° from c and 0.29 at 16° from the normal to the bc plane, with a root mean square of 1.19.", "The resistivity times λ is 22.2 × 10⁻¹⁶ Ω m² along b, 148 at 18° from c and 451 at 18° from the normal to the bc plane, with a harmonic mean of 55.4.", "The mean plasma frequency is 0.88 eV for the majority spin and 0.81 eV for the minority spin, which add in squares. In these sums the two spins have 0.15 and 0.46 states per eV and atom, with root-mean-square velocities of 2.01 and 1.06 × 10⁵ m/s. With one relaxation time, the current's spin polarisation is 9%, in favour of the majority spin.", "Its free electrons move almost only along one direction. Such a metal often opens a gap by a Peierls distortion, which needs a larger cell or less symmetry than the relaxation allows.", "The remaining notes are on the crystal's structure and ground state.", "The crystal's relaxation moved far from the starting structure.", "The crystal's strongest bonds, judged by their lengths, formed layers before its relaxation, and now form a three-dimensional network.", "The magnetic order is undecided, since the lowest states are too close to rank with confidence.", "The crystal comes out as a metal with its U, which suits insulators: a U favours moments, and an order of charges or orbitals that would open a gap can be missed."]}, "run_times": {"this_property": ["r²SCAN+U+rVV10 single point with band energies, 6 runs (12 atoms, 432 k-points, spin-polarised): from 46 s (bands at 331 k-points) to 2.6 min (bands at 320 k-points) on 16 vCPUs, summing to 11 min.", "BoltzTraP2, band interpolation and Boltzmann transport, 3 runs (12 atoms, 9 bands): from 4 s (663 irreducible k-points) to 5 s (238 irreducible k-points) on 4 vCPUs (Intel Xeon), summing to 14 s.", "Together these used 2.9 vCPU-hours."]}}